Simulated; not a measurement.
{"formula": "Hf6Ni2N", "space_group": "C2/m", "property": "orbital make-up of the electronic states", "method": {"name": "r²SCAN, with Löwdin's projections of the states", "program": "our DFT code", "known_error": "In our tests on 61 crystals, our DFT code and VASP agreed within 0.05 eV on a centre and 1 point on a share nine times in ten, but another choice of orbitals often changes a share by 10 to 60% of itself, and typically moves a centre by 0.1 eV, or by 0.3 for an early metal's d and 0.7 for a metal's p."}, "notes": ["Our DFT code projects the states on free atoms' orbitals, made orthogonal by Löwdin's method, and our own script averages over energy, so counts and shares are approximate.", "A shell's centre is the mean energy of the middle 80% of its filled states, over all its element's atoms, and its marks are the means around their 10% and 90% points. Its count includes its share of the bonds, so a formally empty shell has one too.", "What a shell has below the lowest energy that is counted, as in the 2s bands of N, O and F, is left out, so its count can be short.", "Energies are from the Fermi level, and states are counted down to −12 eV. A shell may have gaps between its marks, so its centre is a mean and needn't be a level. Weight in a distant band can pull a mark far out, and the centre too.", "Densities of states are of both spins, and are converged to about 5%, except beside narrow peaks and in dips. Those at the Fermi level are averaged over about 0.1 eV, so beside a steep edge they take in its tail.", "The rest of the states lies in shells that aren't named, such as most elements' outer s, or in no orbital, as between the atoms. Most metals' empty p shells aren't projected on, so their neighbours' counts and shares take in part of that weight.", "These states are calculated without spin–orbit coupling, which would split Hf 5d."], "structure": {"cell": {"a": 10.872, "b": 3.263, "c": 8.742, "beta": 92.04}, "sites": [["Hf", "4i", 0.0698, 0, 0.2472], ["Hf", "4i", 0.3628, 0, 0.4395], ["Hf", "4i", 0.3686, 0, 0.0577], ["Ni", "4i", 0.2399, 0, 0.7524], ["N", "2a", 0, 0, 0]], "relaxed_in": "r²SCAN", "starting_structure": "a calculated one from the Alexandria database"}, "values": {"filled_shells": {"Hf 5d": {"electrons_per_atom": 3.0, "centre_eV": -2.04, "lower_mark_eV": -4.9, "upper_mark_eV": -0.4}, "Ni 3d": {"electrons_per_atom": 8.8, "centre_eV": -2.58, "lower_mark_eV": -3.3, "upper_mark_eV": -1.4}, "N 2p": {"electrons_per_atom": 4.1, "centre_eV": -5.22, "lower_mark_eV": -6.4, "upper_mark_eV": -2.7}}, "states_at_the_fermi_level_per_eV_per_atom": 0.69, "mean_states_per_eV_per_atom_in_ranges_from_the_fermi_level": {"−1.5 to 0 eV": 0.84, "−0.3 to 0 eV": 0.71, "0 to 0.3 eV": 0.6, "0 to 1.5 eV": 0.74}, "shares_at_the_fermi_level_percent": {"Hf 5d": 74, "Ni 3d": 13, "N 2p": 1, "the rest": 13}, "states_at_the_fermi_level_per_eV_per_atom_of_its_element": {"Hf 5d": 0.76, "Ni 3d": 0.39, "N 2p": 0.051}}, "ground_state": {"method": "r²SCAN", "program": "our DFT code", "energy_above_hull_meV_per_atom": 15, "magnetic_order": "none"}, "notes_on_the_results": {"notes": ["Within 1.5 eV of the Fermi level the density of states, per eV and atom and averaged over about 0.1 eV, is highest (1.06) at −0.70 eV. Within 1.5 eV of the Fermi level it is lowest (0.57) at +0.15 eV."]}, "run_times": {"this_property": ["Our DFT code, r²SCAN single point with density of states (9 atoms, 484 k-points, 3,528-point k-mesh for the density of states): 93 s on 16 vCPUs (AMD EPYC)."]}}